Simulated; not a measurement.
{"formula": "LiIr(SO4)2", "space_group": "C2/m", "property": "band gap", "method": {"name": "HSE06, without phonons or spin–orbit coupling, but for the values that name the coupling", "program": "dft", "known_error": "We have no test on such crystals, and in our tests on nine compounds of Pd, Pt or Ir without moments, none an oxide, fluoride or chloride, HSE06 missed the measured gap by 0.3 eV on average, either way."}, "notes": ["If this gap lies between the filled and the empty d levels of Ir, excitations within that shell can absorb light far below it.", "The change that spin–orbit coupling makes to the gap is from HSE06 made self-consistent with it.", "Coordinates of k are in the reciprocal axes of the conventional cell."], "structure": {"cell": {"a": 7.921, "b": 5.176, "c": 6.524, "beta": 92.04}, "sites": [["Li", "2a", 0, 0, 0], ["Ir", "2c", 0, 0, 0.5], ["S", "4i", 0.346, 0, 0.2664], ["O", "4i", 0.2413, 0, 0.0829], ["O", "4i", 0.2547, 0, 0.4611], ["O", "8j", 0.04, 0.2654, 0.7329]], "relaxed_in": "r²SCAN", "starting_structure": "a calculated one, made by putting other elements into a structure from the Materials Project or the Crystallography Open Database and relaxing it with the learned potential PET-OMat"}, "values": {"band_gap_eV": 3.64, "gap_type": "indirect, but nearly direct", "valence_top_at": "zone-boundary point k = (0.5, 0.5, 0)", "conduction_bottom_at": "zone-boundary point k = (0.5, 0.5, −0.5)", "least_direct_gap_eV": 3.65, "least_direct_gap_at": "zone-boundary point k = (0.5, 0.5, −0.5)", "band_gap_with_spin_orbit_eV": 3.62, "least_direct_gap_with_spin_orbit_eV": 3.63}, "ground_state": {"method": "r²SCAN", "program": "dft", "energy_above_hull_meV_per_atom": 6, "band_gap_eV": 2.17, "band_gap_with_spin_orbit_eV": 2.13, "magnetic_order": "none"}, "run_times": {"this_property": ["HSE06 single point with band energies, 2 runs (12 atoms): 6 s (36 k-points, bands at 2 k-points) and 24 s (75 k-points, bands at 6 k-points) on 16 vCPUs.", "HSE06+SOC single point with band energies (12 atoms, 36 k-points, bands at 2 k-points): 67 s on 16 vCPUs (Intel Xeon).", "Together these used 26 vCPU-minutes."]}}